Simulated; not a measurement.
{"title": "HBr breaking its H–Br bond, on bare W(110)", "sort": "an etchant's dissociation", "process": "chemical etching, by neutral molecules or atoms in a vacuum, with no ions, light or solvent", "equation": "the surface + HBr(g) → Br (on 3 W) + H (on 3 W)", "notation": "A star marks an atom that is bound to the rest of the solid, a dot a dangling bond, and (g) one molecule or atom in the gas.", "surface": "bare W(110).", "molecules": ["HBr, hydrogen bromide"], "series": [{"series": "A molecule breaks one of its bonds on a bare surface (the surface: bare W(110))", "what_changes": "the etchant", "here": "HBr"}, {"series": "A molecule breaks one of its bonds on a bare surface (the etchant: HBr)", "what_changes": "the surface and its site", "here": "bare W(110)"}], "method": {"slab": "The slab was cut from the bulk crystal, with 4 atomic layers. The lowest 2 are held at the bulk's places. For this record DFT relaxed all but the 32 held atoms of the slab's 64 (W₆₄), in a periodic cell of 10.95 by 10.95 Å at 109° (1.13 nm²) that is 25 Å high.", "dft": "Plane-wave PAW DFT, with a cutoff of 510 eV (around which the plane waves fade out), a 3×3 mesh of k-points centred on Γ, Gaussian smearing of 0.2 eV and a dipole correction. Each gas is one molecule in a box, at the same cutoff. Structures were converged on r²SCAN+rVV10's own forces, to 0.03 eV/Å unless a doubt says otherwise, by our optimiser, in which a learned potential only chooses the next point. Each energy is then a single point with a search for lower electronic states, magnetic ones included. The values in rev-vdW-DF2 and RPBE are such single points on r²SCAN+rVV10's structures, and not those methods' own minima or saddles. RPBE has no dispersion term, so can put a state that dispersion binds, as it does a large adsorbed molecule, far too high.", "search": "Paths were searched with the potential PET-MAD (PET-MAD-S 1.6, learned from r²SCAN without spin), with D3(BJ) added. From 2 choices of reacting atoms it relaxed 135 poses with the bonds half made, tried to climb from 22 of them to saddles, and drove the bonds from 10 other starts, and found 13 paths, repeats included. One of the lowest paths was then tried in DFT. A lower path, or another reaction altogether, may exist. Any barrier between the gas and the path's start wasn't searched for in DFT. Beside those counts, a second search from 33 new starts, with another learned potential, offered DFT no further path. The lowest product was sought from poses of the whole gas, and then by 413 relaxations in another learned potential, with the fragments set down at random sites or as in like cases' products. DFT relaxed 4 of the forms that those searches gave. The times that are listed leave out those searches' runs on the potentials.", "zero_point_terms": "They are harmonic, from the vibrations of 4 atoms at and around the reacting bonds, with all the others held."}, "known_errors": ["This sort of step hasn't been checked against measurements. Where 17 saddles from the same search were set against experiments, mostly for small molecules on silicon and metals, r²SCAN+rVV10's energy from the gas was off by 0.38 eV on average (70% of their mean size), and too low in 16. In a related check of 14 measured bonds of H, O, Cl and I atoms to metals, r²SCAN+rVV10 overbound by a mean 12% (28% in the four with a halogen), where RPBE erred by 5%.", "In a random 44 steps with a whole barrier, a harder search from another seed moved that by a mean 0.04 eV (3%), and lowered no highest saddle by over 0.05 eV, but in two it found only a barrier 0.3 or 0.5 eV (5 or 48%) higher. Of eight with a partial or stray path, it lowered one by 1.05 eV (75% of those barriers' mean). Of 11 with no barrier, it gave a saddle in one. ", "Energies are electronic ones, extrapolated to no smearing, with no zero-point, thermal or entropy terms and no spin–orbit coupling. They hold for this slab and coverage, and the slab's size wasn't varied for this case."], "reacting_bonds": {"mechanism_searched": "One H–Br bond parts. The halves were drawn towards open atoms of the surface, but are free to end anywhere, or to part further.", "site_and_mechanism": "with Br drawn to W and H to W", "bonds_to_break": ["Br65–H66"], "pairs_that_the_search_drew_together": ["W49–Br65", "W54–H66"]}, "outcome": "No barrier was found along this path. DFT followed it downhill to the reacted state. It starts 0.21 eV below the reactants apart, with the gas's nearest atom 3.3 Å from one of the surface's. The gas can also stay whole, as the adsorbed complex, and the barrier from that is unknown.", "values": [{"quantity": "barrier from the path's start to its end", "definition": "No saddle was found, in r²SCAN+rVV10. The other methods didn't test that.", "eV": {"r²SCAN+rVV10": 0.0}}, {"quantity": "adsorption energy", "definition": "The energy of the adsorbed complex less that of the reactants apart. It's negative where the gas binds, before it reacts. Only places near the reacting sites were searched.", "eV": {"r²SCAN+rVV10": -0.52, "rev-vdW-DF2": -0.44, "RPBE": 0.02}, "agreement": "The slab's 2 methods with dispersion agree on the sign, and span 0.08 eV, or 15% of r²SCAN+rVV10's value.", "zero_point_term_to_add_eV": {"r²SCAN+rVV10": 0.03}}, {"quantity": "reaction energy", "definition": "The energy of the path's end less that of the reactants apart. It's negative where the step releases energy. The product is the minimum in which this path ends, and may not be the lowest.", "eV": {"r²SCAN+rVV10": -3.29, "rev-vdW-DF2": -2.91, "RPBE": -2.28}, "agreement": "The slab's 2 methods with dispersion agree on the sign, and span 0.38 eV, or 12% of r²SCAN+rVV10's value. RPBE, without dispersion, has the same sign as r²SCAN+rVV10.", "zero_point_term_to_add_eV": {"r²SCAN+rVV10": 0.04}}], "notes": ["A separate search over sites and conformers found no product of this equation alone that lies more than 0.05 eV below this path's."], "states": {"about": "All of these are r²SCAN+rVV10's, unless a key names another method. An atom's number is its place in the cell, and a bonded neighbour is any atom within about 1.3 times the sum of the covalent radii, which at a saddle can be a mere contact. Energies count from the surface before the step, with any arriving gas far away. Stiff vibrations are the harmonic ones above 1300 cm⁻¹, of the atoms around the reacting bonds alone. Where a molecule has no bound empty level, its LUMO is a state of its box. A d band's centre is taken from 10 eV below the Fermi level to 5 eV above. The dipole is the whole cell's, and is positive where its positive end is on top.", "in_order": [{"state": "the surface before the step", "is": "a minimum", "bonded_neighbours_Å": {"W49": "10 W at 2.68 to 3.16", "W54": "10 W at 2.68 to 3.16"}, "bader_charges_e": {"W49": -0.06, "W54": -0.06}, "work_function_eV": 4.99, "d_band_centres_from_the_fermi_level_eV": {"W49": -0.2, "W54": -0.2}, "dipole_e_Å": 0.06}, {"state": "the arriving gas", "is": "a molecule of HBr", "lengths_Å": {"Br65–H66": 1.42}, "stiff_vibrations_per_cm": [2637], "bonded_neighbours_Å": {"Br65": "H66 1.42", "H66": "Br65 1.42"}, "bader_charges_e": {"Br65": -0.13, "H66": 0.13}, "homo_lumo_gap_eV": {"r²SCAN+rVV10": 6.8}}, {"state": "the adsorbed complex", "is": "a minimum off the path, the lowest that was found with the gas whole, which may lie at another site", "energy_eV": -0.52, "lengths_Å": {"Br65–H66": 1.44, "Br65–W54": 2.75, "Br65–W55": 3.85}, "stiff_vibrations_per_cm": [2386], "bonded_neighbours_Å": {"W54": "10 W at 2.74 to 3.18, Br65 2.75", "W55": "10 W at 2.66 to 3.19", "Br65": "H66 1.44, W54 2.75", "H66": "Br65 1.44"}, "bader_charges_e": {"W54": 0.07, "W55": -0.06, "Br65": -0.13, "H66": 0.14, "sum over the atoms from the gas": 0.01}, "work_function_eV": 4.43, "dipole_e_Å": 0.4, "other_bonds_since_the_reactants": "W54–Br65 formed"}, {"state": "the path's start", "is": "no minimum, but the point from which DFT's free relaxation began, as the potential's search placed it", "energy_eV": -0.21, "lengths_Å": {"Br65–H66": 1.43, "W49–Br65": 4.51, "W54–H66": 3.35}}, {"state": "the path's end", "is": "a minimum", "energy_eV": -3.29, "lengths_Å": {"Br65–H66": 3.02, "W49–Br65": 2.65, "W54–H66": 2.05}, "stiff_vibrations_per_cm": [1370], "bonded_neighbours_Å": {"W49": "H66 2.04, Br65 2.65, 10 W at 2.69 to 3.20", "W54": "H66 2.05, 10 W at 2.67 to 3.20", "Br65": "W49 2.65, W61 2.69, W50 2.72", "H66": "W53 1.89, W49 2.04, W54 2.05"}, "bader_charges_e": {"W49": 0.24, "W54": 0.08, "Br65": -0.53, "H66": -0.49, "sum over the atoms from the gas": -1.01}, "work_function_eV": 4.76, "dipole_e_Å": 0.2, "other_bonds_since_the_reactants": "W49–H66, W50–Br65, W53–H66 and W61–Br65 formed"}]}, "structures": {"about": "Positions in Å of the reacting groups and the atoms that hold them, with the vacuum along +z. The minima and saddles are r²SCAN+rVV10's. The slab is periodic in its plane, so two bonded atoms may be printed a cell apart.", "the path's start": "W49 3.65 5.16 12.65; W50 2.74 7.75 12.65; W53 6.39 5.16 12.65; W54 5.48 7.74 12.65; W61 0.91 5.16 12.65; Br65 4.41 6.50 16.89; H66 5.24 6.48 15.74", "the path's end": "W49 3.68 5.12 12.70; W50 2.71 7.79 12.67; W53 6.40 5.16 12.65; W54 5.48 7.77 12.65; W61 0.89 5.16 12.67; Br65 2.31 6.10 14.75; H66 5.15 6.07 13.75"}, "run_times": ["search for the step's paths with the learned potential PET-MAD and D3(BJ) (66 atoms): 801 s on 16 vCPUs (AMD EPYC).", "starts for a second search with the learned potential PET-MAD and D3(BJ) (66 atoms): 151 s on 8 vCPUs (AMD EPYC).", "searches for saddles and their ends with a learned potential, and not DFT (66 atoms): 8 s on one shared H100.", "r²SCAN+rVV10 relaxation, with the learned potential PET-MAD choosing the steps, 8 runs (64 to 66 atoms): 100 to 1,748 s each on 16 vCPUs (AMD EPYC, AMD EPYC 9755, Intel Xeon, Intel Xeon 6975P-C).", "r²SCAN+rVV10 single point, with a search for lower electronic states, 10 runs (64 to 66 atoms): 446 to 2,728 s each on 16 vCPUs (AMD EPYC, AMD EPYC 9755, Intel Xeon).", "r²SCAN+rVV10 relaxation of a molecule in the DFT code, with the learned potential PET-MAD choosing the steps (2 atoms): 11 s on 8 vCPUs (AMD EPYC).", "r²SCAN+rVV10 single point of a molecule in the DFT code, with a search for lower electronic states (2 atoms): 13 s on 8 vCPUs (AMD EPYC).", "r²SCAN+rVV10 search for saddles and their ends in the DFT code, with the learned potential PET-MAD choosing the steps (66 atoms): 793 s on 16 vCPUs (Intel Xeon).", "rev-vdW-DF2 single point of a molecule in the DFT code, with a search for lower electronic states (2 atoms): 11 s on 8 vCPUs (AMD EPYC).", "RPBE single point of a molecule in the DFT code, with a search for lower electronic states (2 atoms): 6 s on 8 vCPUs (AMD EPYC).", "rev-vdW-DF2 single point, with a search for lower electronic states (64 atoms): 545 s on 16 vCPUs (Intel Xeon).", "RPBE single point, with a search for lower electronic states (64 atoms): 298 s on 16 vCPUs (AMD EPYC).", "rev-vdW-DF2 single points on 2 structures in the DFT code, with a search for lower electronic states (66 atoms): 475 s on 16 vCPUs (AMD EPYC).", "RPBE single points on 2 structures in the DFT code, with a search for lower electronic states (66 atoms): 886 s on 16 vCPUs (Intel Xeon).", "r²SCAN+rVV10 force constants by finite differences in the DFT code, 3 runs (64 to 66 atoms): 604 to 1,014 s each on 16 vCPUs (Intel Xeon).", "r²SCAN+rVV10 force constants by finite differences in the DFT code (2 atoms): 19 s on 8 vCPUs (AMD EPYC)."]}